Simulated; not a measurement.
{"material": "amorphous SiO₂/largely crystalline HfO₂ with an oxide layer of 75% Al and 25% Sc", "family": "dipole layers between amorphous silica and largely crystalline hafnia", "design": {"dopant": "Sc", "codopant": "Al", "share": 75}, "added_cations_1e14_per_cm2": {"Al": 5.44, "Sc": 1.81}, "method": "Learned potentials made this structure. NEP89 quenched the two films, and PET-MAD relaxed them, and then, with every mass set to 25 u, melted the middle of the stack at 5000 K, held it at 3200 K for 4.5 ps, cooled it to 1400 K in 9 ps and then to 100 K, and relaxed it. r²SCAN at 500 eV (PAW, Γ point, dipole correction) then relaxed it for up to 12 steps, towards 0.12 eV/Å. Atoms tagged 0 stayed where the potentials put them, and those tagged 2 moved as one body. The undoped stacks' and crystalline oxides' values were calculated beforehand in the DFT code, with the same PAW files. A threshold shift is the vacuum step of a blank, which is the same stack with a layer of HfO₂, less this stack's.", "check_against_measurements": "This method missed its check: for six elements, differences between mean shifts were 0.32 V off, where 0.25 was allowed and predicting no change gives 0.44. That supports a large change's direction, and not its size. The other quantities are unchecked. Measured with Al alone, in other stacks: +40 mV for each 10¹⁴/cm² (Suarez-Segovia et al., IEEE Electron Device Letters), and +0.12 V for 0.56 nm of its oxide (Zheng et al., IEEE Transactions on Electron Devices, 2022). Measured with Sc alone, in other stacks: −0.05 V for a whole film of its oxide, with fixed charge taken out (Adachi et al., ECS Transactions 11(4), 157, 2007).", "limits": "There is no silicon channel, gate metal or fixed charge, and the layer was put at the interface by hand. The potentials have no explicit long-range electrostatics. PET-MAD's energies favour large dipoles more than r²SCAN's do, so it probably exaggerates differences between layers. The slab's free faces can set its gap. The melt's height is fixed by an assumed volume for each oxide, which the added thickness mostly repeats.", "note": "This is one small glass. Its step scatters from glass to glass by 0.6 to 1.2 V, depending on the layer, so only the mean of many is a prediction. A state's shares are as the DFT code divides it among the atoms, and another division would give other shares.", "zero_of_the_shifts": "The blank only adds HfO₂ to HfO₂, which should shift nothing, yet its vacuum step lies 0.26 ± 0.05 V from that of the stack with no layer, for an unknown cause. So the zero of these shifts is unsure by about that much, and those from the blank were mostly more negative than the measured ones.", "threshold_shift_of_all_cells_V": {"mean": 0.098, "standard_error": 0.076, "cells": 128, "mean_from_the_stack_with_no_layer": 0.363}, "r2SCAN": {"vacuum_step_hafnia_less_silica_eV": -1.631, "slab_gap_eV": 4.035, "highest_filled_state_shares": {"Si": 0.0, "O": 0.94, "Hf": 0.05, "Al": 0.0, "Sc": 0.01}, "lowest_empty_state_shares": {"Si": 0.0, "O": 0.33, "Hf": 0.35, "Al": 0.0, "Sc": 0.32}, "threshold_shift_V": 0.157, "largest_force_left_eV_per_angstrom": 0.067, "dopants": {"Al": {"effective_coordination_number": 4.07, "oxygen_bond_angstrom": 1.793, "share_of_its_oxygens_on_Si": 0.32, "share_of_its_oxygens_on_Hf": 0.58}, "Sc": {"effective_coordination_number": 5.17, "oxygen_bond_angstrom": 2.064, "share_of_its_oxygens_on_Si": 0.22, "share_of_its_oxygens_on_Hf": 0.78}}, "Si_O_Si_bridges": 45, "oxygens_on_one_Si": 6, "O_O_bonds": 0}, "structure_from_the_learned_potentials": {"cell_angstrom": [10.5, 10.5, 28.0], "elements": "Si Si O O O O O Si O O Si O O O Si O O O Si O O Si Si O O O O Si O O O O Si O Si O Si O Si O O O O O Si O Si Si Si O O Si Si O O O O O O Si O O O O O Si O Si Si O Si O O O O Hf O Hf Hf Hf O O O O O O Hf Hf Hf O O O Hf Hf Hf O O O O O Hf O O O O Hf Hf O O Hf O Hf O O O Hf Hf O O O Hf Hf O O Hf O Hf Hf O Hf O Hf O O O O O O O O O O O O O Al Al O Al Al O Al O Sc O Al O Sc O O O O O O", "tags": "00011101010000001100100100011011000111101101111110000000010110110001011022212212211211211212211211212222111122221212121212111122212211111111222211111111111111111111", "positions_angstrom": [[7.484, 8.54, 5.964], [7.099, 0.85, 5.953], [1.597, 6.34, 5.622], [5.563, 0.886, 11.679], [5.444, 4.427, 11.907], [9.447, 8.982, 11.727], [4.735, 9.194, 8.631], [2.48, 7.219, 10.916], [6.748, 2.186, 5.087], [0.292, 0.661, 10.794], [2.865, 2.581, 6.09], [6.34, 3.605, 7.197], [8.898, 7.745, 6.011], [1.711, 3.65, 5.653], [1.023, 4.974, 6.264], [5.766, 0.5, 6.853], [2.898, 4.256, 12.487], [7.998, 4.781, 11.658], [5.43, 6.338, 5.728], [4.28, 2.982, 5.449], [6.908, 2.71, 10.415], [6.027, 9.98, 8.103], [9.657, 0.68, 7.783], [9.866, 3.011, 11.189], [5.428, 6.012, 7.343], [2.886, 7.628, 7.579], [1.308, 4.886, 7.866], [3.936, 4.727, 11.356], [1.464, 6.302, 10.076], [9.919, 5.189, 6.072], [6.585, 0.346, 9.308], [10.394, 5.394, 12.287], [6.574, 5.019, 7.98], [10.076, 2.051, 8.578], [5.82, 3.424, 5.656], [1.589, 2.856, 9.914], [6.8, 1.133, 10.681], [3.188, 1.472, 12.816], [0.691, 6.401, 13.227], [6.456, 7.503, 5.298], [3.559, 1.222, 10.069], [9.784, 5.066, 9.693], [7.07, 8.876, 7.513], [3.827, 6.328, 11.054], [6.688, 4.22, 10.909], [6.443, 5.052, 9.558], [9.53, 4.582, 11.212], [3.957, 0.663, 11.554], [9.452, 10.209, 10.686], [3.097, 2.569, 7.689], [2.08, 8.963, 5.493], [1.762, 10.338, 6.323], [2.645, 7.499, 5.974], [8.332, 1.097, 6.973], [2.472, 10.2, 7.767], [7.482, 9.965, 5.153], [10.321, 6.966, 8.023], [2.628, 8.561, 10.002], [4.007, 6.961, 5.285], [0.504, 5.809, 8.934], [3.601, 9.711, 12.191], [2.395, 1.121, 5.569], [9.376, 10.075, 9.013], [3.871, 3.88, 9.941], [0.201, 0.15, 6.653], [9.241, 6.435, 6.901], [7.943, 5.784, 7.593], [0.186, 2.131, 10.109], [3.154, 8.936, 8.501], [1.81, 7.264, 12.421], [3.06, 2.619, 9.325], [5.884, 4.93, 5.0], [5.713, 4.288, 20.983], [5.715, 7.788, 20.977], [8.241, 0.794, 21.177], [0.418, 7.826, 18.914], [8.238, 7.792, 21.174], [4.456, 0.788, 22.56], [5.552, 0.81, 18.824], [9.706, 4.29, 22.572], [2.986, 7.785, 21.167], [1.578, 6.091, 19.329], [9.564, 0.494, 17.111], [0.466, 0.801, 20.979], [1.568, 3.951, 17.15], [10.006, 5.297, 16.681], [4.458, 4.286, 22.566], [8.115, 2.445, 17.212], [0.37, 0.983, 15.441], [5.746, 2.54, 22.94], [7.271, 4.343, 17.487], [0.462, 4.288, 20.989], [9.707, 7.791, 22.561], [6.016, 7.738, 15.33], [0.385, 4.451, 18.823], [3.307, 2.534, 22.995], [1.613, 9.579, 19.265], [6.996, 0.63, 17.314], [0.498, 9.542, 22.923], [6.858, 9.533, 19.333], [1.875, 9.538, 21.456], [0.464, 7.787, 20.979], [2.99, 0.791, 21.17], [3.308, 9.536, 22.981], [9.664, 2.691, 18.627], [0.298, 0.828, 18.863], [5.635, 4.343, 18.851], [5.861, 5.794, 15.232], [8.557, 6.046, 22.994], [9.71, 0.792, 22.564], [5.717, 0.798, 20.981], [1.871, 2.538, 21.469], [9.607, 6.041, 19.147], [5.746, 9.539, 22.928], [4.356, 2.513, 19.219], [7.123, 6.04, 21.466], [3.015, 2.621, 17.735], [8.238, 4.291, 21.186], [4.523, 3.977, 17.168], [3.308, 6.041, 22.992], [5.433, 7.697, 18.921], [7.125, 9.542, 21.464], [1.646, 2.56, 19.342], [9.587, 9.564, 19.209], [8.221, 9.51, 17.777], [6.891, 2.43, 19.19], [4.455, 7.785, 22.556], [1.87, 6.035, 21.468], [8.559, 9.541, 22.992], [2.961, 9.54, 16.986], [0.497, 6.043, 22.94], [7.122, 2.542, 21.471], [4.36, 9.445, 18.545], [2.196, 10.278, 15.083], [6.911, 6.125, 19.343], [1.643, 0.938, 17.28], [6.78, 7.844, 17.224], [4.468, 6.053, 18.81], [1.542, 8.053, 17.106], [9.692, 2.734, 15.817], [8.559, 2.54, 23.0], [5.746, 6.039, 22.932], [0.498, 2.538, 22.943], [2.987, 4.287, 21.183], [7.574, 8.419, 14.307], [0.508, 4.035, 15.661], [5.206, 1.53, 15.461], [8.2, 0.61, 11.243], [2.894, 2.995, 13.681], [9.114, 8.913, 13.496], [9.41, 7.869, 17.232], [3.436, 10.363, 13.832], [6.558, 2.663, 15.726], [0.262, 7.032, 15.909], [4.294, 1.095, 17.013], [5.465, 4.135, 15.657], [1.085, 5.554, 14.605], [8.255, 6.096, 17.753], [4.995, 0.115, 14.545], [1.427, 2.721, 14.671], [10.227, 7.526, 13.983], [4.228, 8.396, 15.962], [4.282, 3.015, 14.792], [9.837, 10.296, 14.345]]}, "structure_after_r2SCAN": {"cell_angstrom": [10.5, 10.5, 28.0], "elements": "Si Si O O O O O Si O O Si O O O Si O O O Si O O Si Si O O O O Si O O O O Si O Si O Si O Si O O O O O Si O Si Si Si O O Si Si O O O O O O Si O O O O O Si O Si Si O Si O O O O Hf O Hf Hf Hf O O O O O O Hf Hf Hf O O O Hf Hf Hf O O O O O Hf O O O O Hf Hf O O Hf O Hf O O O Hf Hf O O O Hf Hf O O Hf O Hf Hf O Hf O Hf O O O O O O O O O O O O O Al Al O Al Al O Al O Sc O Al O Sc O O O O O O", "tags": "00011101010000001100100100011011000111101101111110000000010110110001011022212212211211211212211211212222111122221212121212111122212211111111222211111111111111111111", "positions_angstrom": [[7.484, 8.54, 5.964], [7.099, 0.85, 5.953], [1.597, 6.34, 5.622], [5.725, 1.072, 11.608], [5.544, 4.403, 11.826], [9.651, 8.988, 11.628], [4.735, 9.194, 8.631], [2.599, 7.231, 10.815], [6.748, 2.186, 5.087], [0.405, 0.682, 10.714], [2.865, 2.581, 6.09], [6.34, 3.605, 7.197], [8.898, 7.745, 6.011], [1.711, 3.65, 5.653], [1.023, 4.974, 6.264], [5.766, 0.5, 6.853], [3.017, 4.395, 12.317], [8.095, 4.789, 11.675], [5.43, 6.338, 5.728], [4.28, 2.982, 5.449], [7.14, 2.754, 10.297], [6.027, 9.98, 8.103], [9.657, 0.68, 7.783], [9.992, 3.034, 11.223], [5.428, 6.012, 7.343], [2.886, 7.628, 7.579], [1.308, 4.886, 7.866], [4.085, 4.797, 11.197], [1.558, 6.306, 10.024], [9.919, 5.189, 6.072], [6.641, 0.342, 9.284], [10.487, 5.479, 12.27], [6.574, 5.019, 7.98], [10.076, 2.051, 8.578], [5.82, 3.424, 5.656], [1.661, 2.888, 9.897], [6.962, 1.184, 10.601], [3.42, 1.607, 12.728], [0.85, 6.522, 13.103], [6.456, 7.503, 5.298], [3.668, 1.26, 10.003], [9.842, 5.076, 9.71], [7.07, 8.876, 7.513], [3.989, 6.395, 10.873], [6.825, 4.223, 10.867], [6.499, 5.09, 9.559], [9.632, 4.603, 11.234], [4.142, 0.766, 11.477], [9.582, 10.216, 10.611], [3.097, 2.569, 7.689], [2.08, 8.963, 5.493], [1.762, 10.338, 6.323], [2.645, 7.499, 5.974], [8.332, 1.097, 6.973], [2.472, 10.2, 7.767], [7.482, 9.965, 5.153], [10.321, 6.966, 8.023], [2.64, 8.622, 9.999], [4.007, 6.961, 5.285], [0.535, 5.826, 8.926], [3.861, 9.821, 12.153], [2.395, 1.121, 5.569], [9.431, 10.047, 8.969], [3.974, 3.918, 9.819], [0.201, 0.15, 6.653], [9.241, 6.435, 6.901], [7.943, 5.784, 7.593], [0.255, 2.165, 10.081], [3.154, 8.936, 8.501], [1.993, 7.339, 12.317], [3.123, 2.647, 9.295], [5.884, 4.93, 5.0], [6.224, 4.707, 20.691], [6.227, 8.208, 20.685], [8.752, 1.214, 20.885], [0.825, 8.2, 18.654], [8.749, 8.212, 20.882], [4.968, 1.207, 22.268], [6.005, 1.208, 18.566], [10.218, 4.71, 22.28], [3.498, 8.204, 20.876], [2.046, 6.479, 19.039], [9.992, 0.853, 16.848], [0.977, 1.22, 20.687], [2.01, 4.317, 16.873], [10.43, 5.594, 16.55], [4.969, 4.706, 22.274], [8.49, 2.85, 16.946], [0.732, 1.249, 15.205], [6.258, 2.96, 22.648], [7.684, 4.742, 17.194], [0.974, 4.708, 20.697], [10.218, 8.211, 22.269], [6.309, 8.072, 15.138], [0.847, 4.866, 18.545], [3.818, 2.953, 22.703], [2.125, 9.978, 18.934], [7.414, 1.006, 17.019], [1.01, 9.962, 22.631], [7.355, 9.932, 19.046], [2.386, 9.958, 21.164], [0.976, 8.206, 20.687], [3.502, 1.211, 20.878], [3.819, 9.956, 22.689], [10.118, 3.072, 18.348], [0.71, 1.275, 18.594], [6.064, 4.764, 18.564], [6.155, 6.135, 14.942], [9.068, 6.466, 22.702], [10.221, 1.212, 22.272], [6.229, 1.218, 20.689], [2.382, 2.958, 21.177], [10.059, 6.467, 18.92], [6.258, 9.959, 22.636], [4.832, 2.935, 18.947], [7.634, 6.46, 21.174], [3.464, 3.01, 17.463], [8.75, 4.711, 20.894], [4.931, 4.384, 16.891], [3.82, 6.46, 22.7], [5.881, 8.114, 18.635], [7.637, 9.962, 21.172], [2.117, 2.983, 19.071], [10.057, 9.956, 18.914], [8.664, 9.882, 17.483], [7.378, 2.829, 18.9], [4.967, 8.205, 22.264], [2.382, 6.455, 21.176], [9.071, 9.961, 22.7], [3.306, 9.929, 16.972], [1.008, 6.462, 22.648], [7.634, 2.962, 21.179], [4.82, 9.894, 18.445], [2.532, 10.5, 15.002], [7.368, 6.528, 19.069], [2.053, 1.353, 17.046], [7.219, 8.194, 16.968], [4.923, 6.463, 18.558], [1.952, 8.369, 16.901], [10.035, 3.07, 15.561], [9.07, 2.96, 22.708], [6.258, 6.459, 22.64], [1.01, 2.957, 22.651], [3.498, 4.707, 20.891], [7.87, 8.766, 14.174], [0.87, 4.301, 15.466], [5.615, 1.808, 15.242], [8.33, 0.606, 11.185], [3.196, 3.172, 13.517], [9.416, 9.117, 13.387], [9.84, 8.217, 16.96], [3.77, 10.538, 13.774], [6.92, 3.015, 15.446], [0.72, 7.308, 15.739], [4.706, 1.443, 16.802], [5.803, 4.461, 15.347], [1.4, 5.752, 14.442], [8.689, 6.483, 17.511], [5.356, 0.338, 14.405], [1.763, 2.955, 14.507], [10.456, 7.682, 13.876], [4.623, 8.731, 16.008], [4.608, 3.258, 14.586], [10.216, 10.515, 14.128]]}, "run_times": ["melt and quench of 2 cells with the learned potential PET-MAD, 64 runs (164 atoms): 2,439 to 7,395 s each on 4 vCPUs (AMD EPYC, Intel Xeon).", "r²SCAN relaxation, 128 runs (164 atoms): 96 to 941 s each on 16 vCPUs (AMD EPYC, Intel Xeon).", "HSE06 single point, 4 runs (164 atoms): 360 to 808 s each on 16 vCPUs (AMD EPYC, Intel Xeon)."]}